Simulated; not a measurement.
{"formula": "Na2Al2Sb3", "space_group": "P2_1/c", "property": "refractive index and optical absorption", "method": {"name": "r²SCAN+rVV10 by independent particles, moved to HSE06's gap, without excitons, local fields, phonons or spin–orbit coupling", "program": "dft", "known_error": "In our tests on 54 crystals with direct gaps over 1.2 eV, it missed the refractive index measured below the gap by 3% on average, while Abbe numbers were about a quarter too high, and absorption near the edge was often only half the measured."}, "notes": ["Local fields, which are strong in a molecule or a molecular ion, would lower the index most along its bonds, and can halve the birefringence. If p, d or f levels of Sb form a band edge, spin–orbit coupling mixes them, which can brighten a weak or forbidden transition, though not one that parity forbids, and can shrink the spread between polarisations.", "The onsets share the error of HSE06's gap. In our tests on 150 semiconductors to which it gave 1 to 4 eV, HSE06 missed the measured gap by 0.3 eV on average, and was up to about 1 eV too narrow in ionic ones.", "Coordinates of k are in the reciprocal axes of the conventional cell.", "The remaining notes are on the crystal's structure and ground state.", "Without spin–orbit coupling, a narrow gap in r²SCAN+rVV10 of a compound of Sb, Te, Hg or Tl can be too wide as well as too narrow.", "With spin–orbit coupling a gap in r²SCAN+rVV10 is usually too narrow, so it needn't be nearer the real one than the gap without."], "caution": "Some of these results are doubtful; see the notes after them.", "structure": {"cell": {"a": 14.086, "b": 7.217, "c": 15.299, "beta": 90.36}, "sites": [["Na", "4e", 0.061, 0.059, 0.0994], ["Na", "4e", 0.1489, 0.5636, 0.0214], ["Na", "4e", 0.3646, 0.0464, 0.0121], ["Na", "4e", 0.4202, 0.5385, 0.1135], ["Al", "4e", 0.092, 0.7289, 0.262], ["Al", "4e", 0.1872, 0.2119, 0.3393], ["Al", "4e", 0.3115, 0.735, 0.3324], ["Al", "4e", 0.4056, 0.2093, 0.2715], ["Sb", "4e", 0.0214, 0.0266, 0.3436], ["Sb", "4e", 0.1621, 0.549, 0.4051], ["Sb", "4e", 0.2464, 0.227, 0.1732], ["Sb", "4e", 0.2501, 0.6744, 0.6693], ["Sb", "4e", 0.3428, 0.0476, 0.4194], ["Sb", "4e", 0.4714, 0.5326, 0.3321]], "relaxed_in": "r²SCAN+rVV10", "starting_structure": "a measured one from the Crystallography Open Database"}, "values": {"refractive_index_at_long_wavelengths": 3.19, "electronic_permittivity": 10.2, "refractive_index_at_589_nm": 3.9, "refractive_index_at_589_nm_by_polarisation": {"along c": 3.56, "along a": 3.98, "along b": 4.13}, "birefringence_at_long_wavelengths": 0.307, "birefringence_at_589_nm": 0.578, "abbe_number": null, "onset_of_direct_absorption_at_1_per_μm_eV": 1.43, "onset_above_band_gap_eV": 0.21, "onset_of_direct_absorption_at_10_per_μm_eV": 2.32, "direct_absorption_at_589_nm_per_μm": 4.8, "efficiency_of_an_ideal_solar_cell_0.5_μm_thick_by_direct_absorption_percent": 26.7}, "ground_state": {"method": "r²SCAN+rVV10", "program": "dft", "energy_above_hull_meV_per_atom": 1, "magnetic_order": "none"}, "notes_on_the_results": {"notes": ["Every transition is moved up by 0.27 eV, which makes the least direct gap 1.29 eV, as in HSE06. The band gap in HSE06 is 1.22 eV, and without phonons nothing is absorbed between the two.", "The transition across r²SCAN+rVV10's least direct gap, at a point near k = (0, 0.48, 0), is weak: its Kane energy 2|p|²/m is 0.22 eV, as a mean over polarisations. That is summed over the 2 transitions within about 0.03 eV of the lowest. The first transition at that point whose mean Kane energy is 1 eV or more lies 1.00 eV higher.", "Some polarisation reaches 1 per μm at 1.37 eV, and at 1.48 eV all of them do, a spread of 0.11 eV. The first polarisation lies nearly perpendicular to the bc plane and the last along b, 90° apart.", "Up to 8 eV, the mean ε₂, smoothed by 0.1 eV, has a peak of 20 at 3.7 eV.", "Light of 589 nm lies above the direct gap, so the index there is the real part of a complex one, which we haven't tested and which can change fast with the wavelength. The mean index rises by 0.5626 from 656 to 486 nm, for an Abbe number of 5.2, which doesn't count, since the crystal absorbs at or near those wavelengths.", "Sunlight (AM1.5G) offers 39.1 mA/cm² above the band gap of 1.22 eV, of which a film 500 nm thick on a mirror, with no reflection at its front, absorbs 31.6 by direct transitions. With only the radiative loss of a perfect absorber with that gap, a film's efficiency would be 26.7%.", "Spin–orbit coupling, which is left out, narrows the least direct gap by 0.08 eV, and may move the onsets by as much.", "The remaining notes are on the crystal's structure and ground state.", "The ground state's band edges weren't searched for again with spin–orbit coupling, so its gap with that may be too wide."]}, "run_times": {"this_property": ["HSE06 single point with band energies (56 atoms, 4 k-points, bands at 7 k-points): 2.9 min on 32 vCPUs (Intel Xeon).", "r²SCAN+rVV10 single point with independent-particle optics (56 atoms, 24 k-points, 12-point k-mesh for the optics, 551 bands, k·p interpolation between the k-points): 4.7 min on 16 vCPUs (Intel Xeon).", "r²SCAN+rVV10 single point with independent-particle optics (56 atoms, 24 k-points, 1 k-point for the optics, 85 empty bands): 2.6 min on 16 vCPUs (Intel Xeon).", "Together these used 3.5 vCPU-hours."]}}